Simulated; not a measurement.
{"formula": "Cu3Al2(SeO3)6", "space_group": "P2_1/c", "property": "altermagnetism and spin splitting", "method": {"name": "r²SCAN+U (U = 3 eV on Cu)", "program": "dft", "known_error": "Its classing of a given order agreed with a second analysis for all 137 antiferromagnets in our tests, and r²SCAN overstated the largest splitting by 40% in the one metal that we set against photoemission (Yang et al., arXiv:2405.12575)."}, "notes": ["These values belong to the calculated collinear order, which may well not be the real one, and another order would have others.", "In the calculated order, spins are parallel out to 3.20 Å, and opposed in all of the Cu1–Cu2 pairs at 3.61 Å and in none of the Cu2–Cu2 pairs at 4.18 Å. An element's sites are numbered as they come in the structure. The real crystal's pattern can be another.", "The remaining notes are on the crystal's structure and ground state.", "In our tests on ten oxides and oxychlorides of divalent Cu, the gap in r²SCAN with a U missed measured ones by 0.4 eV on average, and was from 1.0 too narrow to 0.4 too wide.", "r²SCAN+U can choose the wrong magnetic order, or give one to a crystal that really has none."], "caution": "Some of these results are doubtful; see the notes after them.", "structure": {"cell": {"a": 12.135, "b": 8.129, "c": 7.571, "beta": 96.08}, "sites": [["Cu", "2a", 0, 0, 0], ["Cu", "4e", 0.1226, 0.1186, 0.3727], ["Al", "4e", 0.3261, 0.5054, 0.1362], ["Se", "4e", 0.1077, 0.6868, 0.1881], ["Se", "4e", 0.2896, 0.0986, 0.0512], ["Se", "4e", 0.4567, 0.7013, 0.8705], ["O", "4e", -0.0005, 0.2357, 0.9608], ["O", "4e", 0.0178, 0.5316, 0.2418], ["O", "4e", 0.1788, 0.0327, 0.1496], ["O", "4e", 0.1821, 0.5934, 0.04], ["O", "4e", 0.2506, 0.0249, 0.845], ["O", "4e", 0.2539, 0.1941, 0.5183], ["O", "4e", 0.3687, 0.7224, 0.2003], ["O", "4e", 0.3834, 0.5319, 0.9194], ["O", "4e", 0.446, 0.1099, 0.7466]], "relaxed_in": "r²SCAN+U (U = 3 eV on Cu)", "starting_structure": "a guess, made by putting other elements into another crystal's structure, and relaxing or resizing it with learned potentials"}, "values": {"is_altermagnet": true, "largest_spin_moment_within_a_sphere_μB": 0.72, "wave_type": "d", "mean_splitting_in_the_top_1_eV_of_filled_states_eV": 0.012, "mean_splitting_in_the_bottom_1_eV_of_empty_states_eV": 0.003, "largest_splitting_in_those_filled_states_eV": 0.092, "is_clearly_below_other_sorts_of_order": false, "best_other_order_less_best_altermagnet_meV_per_magnetic_atom": 0.0}, "ground_state": {"method": "r²SCAN+U", "program": "dft", "energy_above_hull_meV_per_atom": 0, "magnetic_order": "antiferromagnetic"}, "notes_on_the_results": {"notes": ["It is an altermagnet, of d-wave type. No translation or inversion takes one spin's atoms to the other's, but a twofold screw rotation does. So the two spins' bands are split, with a sign that changes across two surfaces through Γ. Of the orders that were searched, the best that isn't an altermagnet lies within 0.5 meV per Cu of it, which is too close to rank. That compares the best order of each sort on the structure and k-points of the search's rougher runs, and so leaves out what each gains by relaxing. The two oppose about the same shares of the near pairs of spins, so a list of orders by those shares may show them as one. An order that alternates from cell to cell is no altermagnet. For each of the 7 distinct ways to double the cell, the one that is most like this order was also run, with no atom moved from this order's own relaxed structure. The lowest of those, which alternates across the (100) planes, lies within 0.5 meV per Cu of it, which is too close to rank. The energy that is given for the best other order counts the lowest of the doubled cells too.", "The splittings leave out spin–orbit coupling, and are between each band and the same band of the other spin at its k-point. A mean splitting is over a mesh of 251 k-points that is skewed to keep off the planes where symmetry allows no splitting. The largest splitting found in the top 1 eV of the filled states is 0.092 eV, between −0.80 and −0.71 eV from the valence top, at a point near k = (0.22, 0.2, 0.15). Bands are paired in order of energy, which understates a splitting where they cross. Here k is in the reciprocal axes of the conventional cell."]}, "run_times": {"this_property": ["r²SCAN+U single point with band energies (58 atoms, 60 k-points, bands at 125 k-points, spin-polarised): 4.1 min on 16 vCPUs (AMD EPYC).", "r²SCAN+U single point, 8 runs (spin-polarised): from 53 s to 4.2 min (both of those: 116 atoms, 16 k-points) on 16 vCPUs, summing to 18 min.", "Together these used 6.0 vCPU-hours."]}}